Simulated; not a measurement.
{"formula": "Mg3Ga3Sn", "space_group": "Cmmm", "property": "electric field gradients and quadrupole couplings", "method": {"name": "r²SCAN", "program": "dft", "known_error": "In our tests on 74 crystals, 83 quadrupole couplings of various elements lay typically 10% from the measured ones, and within 25% four times in five, though small ones can be far off."}, "notes": ["The gradients are for atoms at rest. Vzz is the tensor's principal value of largest size. A coupling is the size of eQVzz/h, for the isotope's tabulated quadrupole moment Q (Stone, IAEA, INDC(NDS)-0833, 2021). A site's number counts its element's sites in the structure's order.", "Spin–orbit coupling is left out, which can move the gradients at and beside Sn. In our tests it moved some heavy elements' by next to nothing, and Bi's in Bi₂Se₃ by over half.", "The remaining notes are on the crystal's structure and ground state.", "r²SCAN puts grey tin, the reference for Sn, about 0.1 eV per atom too far below white tin, the metal (against the real difference in Mehl et al., arXiv:2010.07168). So a metal's formation energy can be about 0.1 eV too high for each Sn atom, as our fit to measured intermetallics also finds, with a wide scatter. That changes its energy above the hull only where elemental Sn is a competing phase."], "caution": "Some of these results are doubtful; see the notes after them.", "structure": {"cell": {"a": 9.513, "b": 9.41, "c": 6.406}, "sites": [["Mg", "4k", 0, 0, 0.2462], ["Mg", "8m", 0.25, 0.25, 0.2343], ["Ga", "4g", 0.347, 0, 0], ["Ga", "4i", 0, 0.257, 0], ["Ga", "4j", 0, 0.2734, 0.5], ["Sn", "4h", 0.2788, 0, 0.5]], "relaxed_in": "r²SCAN", "starting_structure": "a calculated one from the Alexandria database"}, "values": {"sites": {"Mg1": {"Vzz_1e21_V_per_m2": 0.61, "asymmetry": 0.62, "isotope": "25Mg", "quadrupole_coupling_size_MHz": 2.92, "highest_NQR_line_MHz": 0.824}, "Mg2": {"Vzz_1e21_V_per_m2": 0.27, "asymmetry": 0.8, "isotope": "25Mg", "quadrupole_coupling_size_MHz": 1.3, "highest_NQR_line_MHz": 0.356}, "Ga1": {"Vzz_1e21_V_per_m2": 5.76, "asymmetry": 1.0, "isotope": "69Ga", "quadrupole_coupling_size_MHz": 23.8, "highest_NQR_line_MHz": 13.7}, "Ga2": {"Vzz_1e21_V_per_m2": 4.55, "asymmetry": 0.64, "Vzz_axis": "along c", "isotope": "69Ga", "quadrupole_coupling_size_MHz": 18.8, "highest_NQR_line_MHz": 10.0}, "Ga3": {"Vzz_1e21_V_per_m2": 1.93, "asymmetry": 0.93, "Vzz_axis": "along b", "isotope": "69Ga", "quadrupole_coupling_size_MHz": 8.0, "highest_NQR_line_MHz": 4.54}, "Sn": {"Vzz_1e21_V_per_m2": -6.63, "asymmetry": 0.24}}}, "ground_state": {"method": "r²SCAN", "program": "dft", "energy_above_hull_meV_per_atom": 121, "magnetic_order": "none"}, "notes_on_the_results": {"notes": ["By Löwdin's projections, Ga1's p orbital along the axis of Vzz holds 0.65 electrons, and the two across it 0.82 each on average; Ga2's p orbital along the axis of Vzz holds 0.87 electrons, and the two across it 1.02 each on average; Ga3's p orbital along the axis of Vzz holds 0.76 electrons, and the two across it 0.82 each on average. These counts move charge from anions to cations, so they compare only between sites with like neighbours, and to about 0.03 electron. In our tests an imbalance of under 0.2 electron followed the gradient poorly.", "At Mg1, Mg2 and Sn, a coarser mesh of k-points may change the gradient by up to a quarter, or by 0.04 × 10²¹ V/m² where it is small.", "Where the asymmetry is near 1, Vzz's sign and axis say little."]}, "run_times": {"this_property": ["r²SCAN single point with electric field gradients, 2 runs (14 atoms): 9 s (640 k-points) and 13 s (320 k-points) on 16 vCPUs.", "r²SCAN single point (14 atoms, 320 k-points): 23 s on 16 vCPUs (Intel Xeon).", "Together these used 12 vCPU-minutes."]}}